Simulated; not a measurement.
{"formula": "Y2Pd4AlSn3", "space_group": "P-4m2", "property": "relaxed structure and formation energy", "method": {"name": "r²SCAN", "program": "dft", "known_error": "On alloys and other crystals with few anions or none in our tests, it missed measured formation enthalpies by 0.05 eV per atom and volumes by 1.5% on average. Its competing phases and elements may have used any of our builds. Put on one zero, their energies agreed within 0.13 meV per atom in nine of ten, but about one magnetic run in fifty ended in another state."}, "notes": ["A learned potential took the relaxation's first steps, and DFT finished it. No distortion of lower symmetry was looked for, except any that an order of spins or orbitals brings, so the crystal may be unstable against one.", "The values with spin–orbit coupling rest on a further run, with no atom moved. All the others leave it out.", "The hull is built from a list of measured and predicted phases of these elements, in the same method. Most of those were relaxed by a learned potential and then loosely by DFT, which in a few left the potential's cell as it was.", "In our tests the cohesive energies of 22 transition metals missed by 0.4 eV per atom on average, and a compound carries its elements' errors in proportion.", "The states at the Fermi level are averaged over about 0.1 eV.", "A label such as Pd1 counts that element's sites, in the structure's order.", "The formation energy is relative to hcp Y (ferromagnetic in r²SCAN, unlike the real metal; the moments lower that metal by about 40 meV per Y atom), fcc Pd (ferromagnetic in r²SCAN, unlike the real metal; the moments lower that metal by about 10 meV per Pd atom), fcc Al and grey Sn.", "Our list of phases has no other structure of this formula, so none was compared.", "r²SCAN puts grey tin, the reference for Sn, about 0.1 eV per atom too far below white tin, the metal (against the real difference in Mehl et al., arXiv:2010.07168). So a metal's formation energy can be about 0.1 eV too high for each Sn atom, as our fit to measured intermetallics also finds, with a wide scatter. That changes its energy above the hull only where elemental Sn is a competing phase."], "values": {"formation_energy_eV_per_atom": -0.789, "energy_above_hull_meV_per_atom": 90, "cohesive_energy_eV_per_atom": 4.59, "band_gap_eV": 0.0, "states_at_fermi_level_per_eV_per_atom": 0.47, "unenhanced_sommerfeld_coefficient_mJ_per_K2_per_mol_of_atoms": 1.1, "density_g_per_cm3": 7.89, "volume_Å3_per_atom": 20.76, "magnetic_order": "none", "formation_energy_with_spin_orbit_eV_per_atom": -0.786, "band_gap_with_spin_orbit_eV": 0.0, "states_at_fermi_level_with_spin_orbit_per_eV_per_atom": 0.47, "dimensions_of_bonding": 3, "is_polar": false, "nearest_neighbours_Å": {"Pd–Sn": 2.57, "Pd–Al": 2.6, "Y–Pd": 3.34}, "neighbours": {"Y": "8 Pd (4 at 3.34 and 4 at 3.53 Å), 6 Sn (4 at 3.34 and 2 at 3.47 Å) and 2 Al at 3.47 Å", "Pd1 and Pd2": "4 Sn at 2.64 Å, 4 Pd at 3.08 Å and 4 Y at 3.53 Å", "Pd3": "3 Sn (1 at 2.57 and 2 at 2.60 Å), 2 Al at 2.60 Å and 4 Y at 3.34 Å", "Al": "4 Pd at 2.60 Å, 4 Sn at 3.08 Å and 4 Y at 3.47 Å [distorted cuboctahedron]", "Sn1": "4 Pd at 2.60 Å, 4 Al at 3.08 Å and 4 Y at 3.47 Å [distorted cuboctahedron]", "Sn2": "5 Pd (1 at 2.57 and 4 at 2.64 Å) and 4 Y at 3.34 Å"}, "lowest_mixture_of_other_formulas": [{"formula": "YPdSn", "space_group": "Pnma", "share_of_atoms": 0.6, "formation_energy_eV_per_atom": -0.989, "structure_is_from": "the Materials Project"}, {"formula": "PdAl", "space_group": "P2_13", "share_of_atoms": 0.2, "formation_energy_eV_per_atom": -0.926, "structure_is_from": "the Materials Project"}, {"formula": "PdSn", "space_group": "Pnma", "share_of_atoms": 0.2, "formation_energy_eV_per_atom": -0.503, "structure_is_from": "the Materials Project"}], "energy_above_that_mixture_meV_per_atom": 90}, "structure": {"cell": {"a": 4.356, "c": 10.939}, "sites": [["Y", "2g", 0, 0.5, 0.2534], ["Pd", "1a", 0, 0, 0], ["Pd", "1b", 0.5, 0.5, 0], ["Pd", "2g", 0, 0.5, 0.6295], ["Al", "1c", 0.5, 0.5, 0.5], ["Sn", "1d", 0, 0, 0.5], ["Sn", "2g", 0, 0.5, 0.8642]], "relaxed_in": "r²SCAN", "before_relaxation": {"source": "a guess, made by putting other elements into a known structure and scaling its cell", "space_group": "P-4m2", "cell": {"a": 4.424, "c": 10.663}, "sites": [["Y", "2g", 0, 0.5, 0.2503], ["Pd", "1a", 0, 0, 0], ["Pd", "1b", 0.5, 0.5, 0], ["Pd", "2g", 0, 0.5, 0.6339], ["Al", "1c", 0.5, 0.5, 0.5], ["Sn", "1d", 0, 0, 0.5], ["Sn", "2g", 0, 0.5, 0.8683]]}}, "notes_on_the_results": {"notes": ["No lower state came from starting with parallel or opposed spins."]}, "run_times": {"relaxation_and_ground_state": ["The learned potential PET-MAD, first guess at the structure, which DFT may not use (10 atoms): 15 s on 4 vCPUs (AMD EPYC).", "r²SCAN single point, 8 runs: from 12 s (10 atoms, 144 k-points, light settings) to 52 s (20 atoms, 72 k-points, spin-polarised, light settings) on 4 vCPUs (AMD EPYC), summing to 3.4 min.", "r²SCAN single point, 2 runs (20 atoms, 72 k-points, spin-polarised, light settings): 23 to 30 s each on 16 vCPUs (AMD EPYC).", "r²SCAN relaxation (10 atoms, 196 k-points, 5 steps): 14 s on 16 vCPUs (AMD EPYC).", "r²SCAN single point with band energies (10 atoms, 256 k-points, bands at 121 k-points): 15 s on 16 vCPUs (AMD EPYC).", "r²SCAN single point with density of states (10 atoms, 147 k-points, 1,176-point k-mesh for the density of states): 17 s on 16 vCPUs (AMD EPYC).", "r²SCAN+SOC single point with density of states (10 atoms, 147 k-points, 1,176-point k-mesh for the density of states): 46 s on 16 vCPUs (AMD EPYC).", "Together these used 53 vCPU-minutes."]}}